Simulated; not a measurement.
{"formula": "Ba2Ag3Zn4Ga", "space_group": "P-4m2", "property": "orbital make-up of the electronic states", "method": {"name": "r²SCAN, with Löwdin's projections of the states", "program": "our DFT code", "known_error": "In our tests on 61 crystals, our DFT code and VASP agreed within 0.05 eV on a centre and 1 point on a share nine times in ten, but another choice of orbitals often changes a share by 10 to 60% of itself, and typically moves a centre by 0.1 eV, or by 0.3 for an early metal's d and 0.7 for a metal's p."}, "notes": ["Our DFT code projects the states on free atoms' orbitals, made orthogonal by Löwdin's method, and our own script averages over energy, so counts and shares are approximate.", "A shell's centre is the mean energy of the middle 80% of its filled states, over all its element's atoms, and its marks are the means around their 10% and 90% points. Its count includes its share of the bonds, so a formally empty shell has one too.", "In our tests against measurement (in arXiv:1505.05245 and arXiv:2007.11150), r²SCAN put the d states of Zn and Cd 1.6 to 3.2 eV too high.", "Energies are from the Fermi level, and states are counted down to −12 eV, or −17 for Ba 5p, Zn 3d, Ga 4s and Ga 4p. A shell may have gaps between its marks, so its centre is a mean and needn't be a level. Weight in a distant band can pull a mark far out, and the centre too.", "Densities of states are of both spins, and are converged to about 5%, except beside narrow peaks and in dips. Those at the Fermi level are averaged over about 0.1 eV, so beside a steep edge they take in its tail.", "The empty d shell of Ba is projected on for the shares, and not for the counts.", "The d shell of Ba is wide enough to take in part of the neighbours' states, so its weight at the Fermi level can be too high.", "These states are calculated without spin–orbit coupling, which would split Ba 5p."], "caution": "Some of these results are doubtful; see the notes after them.", "values": {"filled_shells": {"Ba 5p": {"electrons_per_atom": 6.0, "centre_eV": -13.83, "lower_mark_eV": -13.9, "upper_mark_eV": -13.6}, "Ag 4d": {"electrons_per_atom": 9.9, "centre_eV": -5.16, "lower_mark_eV": -6.1, "upper_mark_eV": -4.6}, "Zn 3d": {"electrons_per_atom": 10.0, "centre_eV": -7.5, "lower_mark_eV": -7.7, "upper_mark_eV": -7.1}, "Ga 4s": {"electrons_per_atom": 1.7, "centre_eV": -5.9, "lower_mark_eV": -8.1, "upper_mark_eV": -2.3}, "Ga 4p": {"electrons_per_atom": 3.2, "centre_eV": -2.21, "lower_mark_eV": -6.3, "upper_mark_eV": -0.3}}, "states_at_the_fermi_level_per_eV_per_atom": 0.48, "mean_states_per_eV_per_atom_in_ranges_from_the_fermi_level": {"−1.5 to 0 eV": 0.38, "−0.3 to 0 eV": 0.4, "0 to 0.3 eV": 0.63, "0 to 1.5 eV": 0.5}, "shares_at_the_fermi_level_percent": {"Ba 5d": 34, "Ga 4p": 16, "Ag 4d": 2, "Ga 4s": 1, "Zn 3d": 1, "the rest": 47}, "states_at_the_fermi_level_per_eV_per_atom_of_its_element": {"Ba 5d": 0.83, "Ag 4d": 0.038, "Zn 3d": 0.006, "Ga 4s": 0.04, "Ga 4p": 0.76}}, "structure": {"cell": {"a": 4.638, "c": 10.698}, "sites": [["Ba", "2g", 0, 0.5, 0.247], ["Ag", "1a", 0, 0, 0], ["Ag", "2g", 0, 0.5, 0.6245], ["Zn", "1c", 0.5, 0.5, 0.5], ["Zn", "1d", 0, 0, 0.5], ["Zn", "2g", 0, 0.5, 0.8795], ["Ga", "1b", 0.5, 0.5, 0]], "relaxed_in": "r²SCAN", "starting_structure": "a calculated one from the Alexandria database"}, "ground_state": {"method": "r²SCAN", "program": "our DFT code", "energy_above_hull_meV_per_atom": 63, "magnetic_order": "none"}, "notes_on_the_results": {"notes": ["Within 1.5 eV of the Fermi level the density of states, per eV and atom and averaged over about 0.1 eV, is highest (0.67) at +0.55 eV. Within 1.5 eV of the Fermi level it is lowest (0.26) at the lower end of that range.", "The rest of the states lies in shells that aren't named, such as most elements' outer s, or in no orbital, as between the atoms. At the Fermi level it is so large that the named shells are a poor description. Most metals' empty p shells aren't projected on, so their neighbours' counts and shares take in part of that weight."]}, "run_times": {"this_property": ["Our DFT code, r²SCAN single point with density of states, 2 runs (10 atoms, 256 k-points, 1,176-point k-mesh for the density of states): 35 to 40 s each on 16 vCPUs (AMD EPYC).", "Of these, the runs added for the analysis of the shells (methods run: r²SCAN) used 11 vCPU-minutes.", "Of these, the runs added for the analysis of the Fermi level (methods run: r²SCAN) used 9.3 vCPU-minutes.", "A calculation may also rest on runs that weren't added for it."]}}